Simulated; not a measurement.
{"material": "amorphous SiO₂/largely crystalline HfO₂ with an oxide layer of 50% Dy and 50% Hg", "family": "dipole layers between amorphous silica and largely crystalline hafnia", "design": {"dopant": "Hg", "codopant": "Dy", "share": 50}, "added_cations_1e14_per_cm2": {"Dy": 3.63, "Hg": 3.63}, "method": "Learned potentials made this structure. NEP89 quenched the two films, and PET-MAD relaxed them, and then, with every mass set to 25 u, melted the middle of the stack at 5000 K, held it at 3200 K for 4.5 ps, cooled it to 1400 K in 9 ps and then to 100 K, and relaxed it. r²SCAN in our DFT code at 500 eV (PAW, Γ point, dipole correction) then relaxed it for up to 12 steps, towards 0.12 eV/Å. Atoms tagged 0 stayed where the potentials put them, and those tagged 2 moved as one body. The undoped stacks' and crystalline oxides' values were calculated beforehand in our DFT code, with the same PAW files. A threshold shift is the vacuum step of a blank, which is the same stack with a layer of HfO₂, less this stack's. The learned potential is poor for open 4f shells, so it melted Y in place of Dy, and only the DFT relaxation tells the two apart. There Dy is trivalent, with its 4f electrons held in the core, so their levels are left out of the gap.", "check_against_measurements": "This method missed its check: for six elements, differences between mean shifts were 0.32 V off, where 0.25 was allowed and predicting no change gives 0.44. That supports a large change's direction, and not its size. The other quantities are unchecked. Measured with Dy alone, in other stacks: about −0.25 V from a 1 nm cap, of which an unknown share reached the interface (Van Elshocht et al., Journal of Vacuum Science and Technology B 27, 209, 2009). No measured shift was compared for Hg.", "limits": "There is no silicon channel, gate metal or fixed charge, and the layer was put at the interface by hand. The potentials have no explicit long-range electrostatics. PET-MAD's energies favour large dipoles more than r²SCAN's do, so it probably exaggerates differences between layers. The slab's free faces can set its gap. The melt's height is fixed by an assumed volume for each oxide, which the added thickness mostly repeats.", "note": "This is one small glass. Its step scatters from glass to glass by 0.6 to 1.2 V, depending on the layer, so only the mean of many is a prediction. A state's shares are as our DFT code divides it among the atoms, and another division would give other shares.", "caution": "Some of these results are doubtful; see the notes after them.", "zero_of_the_shifts": "The blank only adds HfO₂ to HfO₂, which should shift nothing, yet its vacuum step lies 0.26 ± 0.05 V from that of the stack with no layer, for an unknown cause. So the zero of these shifts is unsure by about that much, and those from the blank were mostly more negative than the measured ones.", "r2SCAN": {"vacuum_step_hafnia_less_silica_eV": 0.968, "slab_gap_eV": 0.501, "highest_filled_state_shares": {"Si": 0.0, "O": 0.96, "Hf": 0.04, "Dy": 0.0, "Hg": 0.0}, "lowest_empty_state_shares": {"Si": 0.03, "O": 0.51, "Hf": 0.0, "Dy": 0.02, "Hg": 0.44}, "threshold_shift_V": -2.235, "largest_force_left_eV_per_angstrom": 1.015, "dopants": {"Dy": {"effective_coordination_number": 4.48, "oxygen_bond_angstrom": 2.223, "share_of_its_oxygens_on_Si": 0.61, "share_of_its_oxygens_on_Hf": 0.39}, "Hg": {"effective_coordination_number": 3.52, "oxygen_bond_angstrom": 2.253, "share_of_its_oxygens_on_Si": 0.77, "share_of_its_oxygens_on_Hf": 0.31}}, "Si_O_Si_bridges": 36, "oxygens_on_one_Si": 23, "O_O_bonds": 0}, "structure_from_the_learned_potentials": {"cell_angstrom": [10.5, 10.5, 29.0], "elements": "Si O Si O O O O O O Si O O Si O O O Si O O O Si O O O Si O O O O O Si O Si Si Si Si Si Si O O O O O Si Si O O O Si O O Si O Si Si O O Si O Si O O O O Si O O O O O Si O O O O Hf O O O O Hf O O Hf O Hf Hf O O O O O Hf O Hf O Hf O Hf Hf Hf O Hf O Hf O Hf O Hf O O Hf O O Hf O Hf O O O O O O Hf Hf Hf Hf O O O O Hf O O O O O O O O O Hf O O Dy Hg O O O Hg Dy Dy O Hg Dy O O O O O O Hg", "tags": "110101100111101110000000111110101111000111001001001010011001101110010001122221121222121211112112111212122211222112112211121112211222222211112212111111111111111111", "positions_angstrom": [[7.998, 3.519, 18.258], [6.4, 0.94, 10.904], [9.562, 9.841, 6.458], [9.045, 5.282, 12.238], [8.583, 8.67, 5.85], [2.142, 1.765, 17.884], [0.083, 3.356, 16.364], [3.155, 3.699, 8.013], [9.185, 4.072, 5.753], [4.113, 6.756, 10.689], [1.844, 9.876, 10.133], [4.03, 8.191, 9.873], [8.002, 8.257, 9.577], [2.905, 9.26, 7.746], [4.202, 0.399, 9.494], [5.218, 3.015, 9.931], [3.214, 9.556, 9.35], [1.441, 1.63, 7.449], [7.373, 2.01, 5.933], [2.531, 6.176, 7.463], [7.741, 3.559, 6.384], [5.068, 5.57, 7.743], [2.299, 7.861, 5.522], [6.284, 1.317, 8.204], [10.218, 2.519, 15.041], [1.486, 2.757, 9.788], [9.397, 9.027, 9.517], [5.514, 5.823, 10.558], [4.741, 0.621, 15.655], [8.574, 0.166, 7.475], [7.054, 10.15, 11.706], [7.752, 3.458, 8.04], [5.502, 1.37, 9.636], [8.651, 3.33, 9.362], [5.894, 4.25, 10.799], [5.039, 3.83, 13.739], [7.122, 0.737, 6.948], [2.515, 6.272, 5.845], [0.587, 4.054, 7.469], [0.81, 1.338, 14.814], [5.879, 3.954, 12.335], [3.224, 5.642, 9.818], [2.121, 0.061, 5.545], [1.067, 1.28, 5.88], [9.72, 5.038, 13.717], [4.037, 5.784, 5.369], [10.129, 0.573, 5.546], [9.694, 4.561, 9.677], [3.575, 5.255, 8.297], [0.416, 9.106, 6.97], [7.531, 4.178, 10.416], [7.108, 8.424, 6.549], [2.083, 4.778, 17.665], [5.492, 5.781, 6.182], [1.964, 9.177, 6.42], [6.953, 8.958, 10.579], [6.21, 9.766, 13.015], [1.657, 3.068, 8.185], [7.347, 8.009, 8.108], [2.053, 6.241, 16.909], [8.242, 6.762, 10.161], [6.373, 9.893, 6.39], [3.552, 6.902, 12.15], [8.72, 1.82, 15.143], [8.764, 5.399, 10.717], [0.985, 2.749, 5.171], [1.237, 5.369, 5.297], [9.147, 1.91, 9.741], [6.233, 7.219, 5.916], [6.572, 4.59, 5.856], [0.334, 4.105, 5.868], [8.657, 10.44, 11.989], [9.225, 2.462, 18.494], [2.347, 8.206, 22.009], [0.584, 3.272, 23.824], [4.096, 7.092, 22.296], [5.842, 5.686, 21.81], [0.67, 1.863, 20.073], [3.978, 9.711, 19.196], [7.6, 0.466, 23.761], [5.731, 0.399, 19.61], [4.092, 3.276, 23.822], [0.59, 0.464, 23.767], [4.09, 1.841, 22.297], [2.83, 7.051, 18.151], [0.596, 7.089, 22.302], [9.33, 6.064, 19.592], [7.588, 3.275, 23.82], [0.548, 4.623, 19.667], [0.393, 6.132, 13.806], [0.611, 8.979, 14.51], [0.608, 9.878, 19.937], [9.338, 4.425, 23.397], [7.096, 3.33, 16.92], [5.739, 5.191, 19.804], [2.334, 0.429, 21.812], [9.473, 0.74, 19.657], [1.8, 9.712, 17.617], [6.712, 1.582, 15.889], [2.338, 4.424, 23.397], [2.352, 0.465, 19.426], [5.84, 2.957, 22.002], [0.351, 8.55, 18.449], [4.088, 5.716, 23.763], [0.586, 1.839, 22.295], [4.102, 8.524, 23.824], [7.537, 9.111, 17.42], [8.981, 7.742, 18.531], [5.841, 4.426, 23.391], [7.596, 8.525, 23.822], [5.846, 8.209, 22.0], [4.7, 7.943, 18.45], [6.423, 8.955, 19.136], [9.339, 5.685, 21.816], [2.427, 5.602, 19.678], [4.093, 1.514, 20.16], [9.349, 9.677, 23.393], [9.349, 8.207, 22.008], [8.698, 4.97, 18.034], [9.321, 10.098, 17.986], [7.587, 1.152, 20.246], [0.601, 8.522, 23.829], [3.921, 4.36, 19.79], [5.322, 9.463, 14.843], [0.783, 3.208, 18.195], [7.591, 1.841, 22.291], [5.849, 9.674, 23.392], [7.499, 6.455, 20.285], [5.712, 6.139, 18.061], [5.843, 0.432, 21.81], [7.587, 5.718, 23.769], [7.596, 7.092, 22.296], [4.093, 0.466, 23.765], [2.337, 2.953, 22.012], [9.344, 0.432, 21.805], [2.332, 5.681, 21.814], [0.64, 7.131, 20.055], [0.593, 6.937, 17.08], [6.531, 0.714, 17.794], [7.721, 7.549, 16.152], [0.59, 5.714, 23.774], [2.347, 9.675, 23.397], [6.991, 3.664, 19.507], [9.338, 2.959, 22.004], [2.386, 0.211, 15.789], [9.641, 7.561, 15.307], [3.488, 3.478, 13.272], [5.274, 5.132, 14.647], [2.765, 6.388, 15.53], [9.41, 10.306, 14.189], [10.285, 0.196, 10.393], [6.834, 5.512, 16.068], [3.394, 9.161, 14.506], [2.568, 3.23, 11.496], [2.201, 7.415, 13.788], [5.404, 8.521, 16.659], [5.816, 2.624, 14.492], [4.193, 6.902, 20.229], [10.268, 3.503, 13.729], [8.574, 5.267, 14.799], [7.305, 10.125, 15.556], [0.816, 7.178, 10.629]]}, "structure_after_r2SCAN": {"cell_angstrom": [10.5, 10.5, 29.0], "elements": "Si O Si O O O O O O Si O O Si O O O Si O O O Si O O O Si O O O O O Si O Si Si Si Si Si Si O O O O O Si Si O O O Si O O Si O Si Si O O Si O Si O O O O Si O O O O O Si O O O O Hf O O O O Hf O O Hf O Hf Hf O O O O O Hf O Hf O Hf O Hf Hf Hf O Hf O Hf O Hf O Hf O O Hf O O Hf O Hf O O O O O O Hf Hf Hf Hf O O O O Hf O O O O O O O O O Hf O O Dy Hg O O O Hg Dy Dy O Hg Dy O O O O O O Hg", "tags": "110101100111101110000000111110101111000111001001001010011001101110010001122221121222121211112112111212122211222112112211121112211222222211112212111111111111111111", "positions_angstrom": [[8.309, 3.708, 18.091], [6.423, 1.003, 10.867], [9.562, 9.841, 6.458], [9.05, 5.226, 12.171], [8.583, 8.67, 5.85], [2.451, 1.981, 17.731], [0.443, 3.4, 16.147], [3.155, 3.699, 8.013], [9.185, 4.072, 5.753], [4.18, 6.774, 10.603], [1.905, 9.617, 10.251], [4.19, 8.161, 9.707], [8.094, 8.269, 9.539], [2.905, 9.26, 7.746], [4.156, 0.407, 9.509], [5.168, 3.006, 9.891], [3.276, 9.496, 9.332], [1.441, 1.63, 7.449], [7.373, 2.01, 5.933], [2.531, 6.176, 7.463], [7.741, 3.559, 6.384], [5.068, 5.57, 7.743], [2.299, 7.861, 5.522], [6.284, 1.317, 8.204], [10.424, 2.6, 14.865], [1.49, 2.734, 9.799], [9.604, 8.883, 9.544], [5.526, 5.789, 10.563], [4.998, 0.806, 15.523], [8.574, 0.166, 7.475], [7.169, 10.232, 11.598], [7.752, 3.458, 8.04], [5.477, 1.37, 9.618], [8.684, 3.345, 9.315], [5.864, 4.206, 10.774], [5.165, 4.128, 13.694], [7.122, 0.737, 6.948], [2.515, 6.272, 5.845], [0.587, 4.054, 7.469], [0.901, 1.304, 14.608], [6.01, 3.839, 12.29], [3.218, 5.673, 9.811], [2.121, 0.061, 5.545], [1.067, 1.28, 5.88], [10.066, 5.129, 13.45], [4.037, 5.784, 5.369], [10.129, 0.573, 5.546], [9.675, 4.603, 9.654], [3.575, 5.255, 8.297], [0.416, 9.106, 6.97], [7.5, 4.172, 10.348], [7.108, 8.424, 6.549], [2.188, 5.002, 17.485], [5.492, 5.781, 6.182], [1.964, 9.177, 6.42], [7.055, 9.07, 10.45], [6.369, 9.792, 12.902], [1.657, 3.068, 8.185], [7.347, 8.009, 8.108], [2.302, 6.413, 16.69], [8.282, 6.796, 10.2], [6.373, 9.893, 6.39], [3.552, 7.114, 12.004], [8.87, 2.082, 14.972], [8.648, 5.352, 10.679], [0.985, 2.749, 5.171], [1.237, 5.369, 5.297], [9.209, 1.927, 9.633], [6.233, 7.219, 5.916], [6.572, 4.59, 5.856], [0.334, 4.105, 5.868], [8.777, 10.512, 11.801], [9.491, 2.596, 18.293], [2.611, 8.368, 21.811], [0.848, 3.434, 23.626], [4.36, 7.254, 22.098], [6.106, 5.848, 21.612], [0.928, 2.012, 19.861], [4.212, 9.871, 18.958], [7.864, 0.628, 23.563], [5.995, 0.536, 19.456], [4.356, 3.438, 23.625], [0.855, 0.626, 23.569], [4.354, 2.003, 22.1], [3.086, 7.222, 17.91], [0.86, 7.251, 22.105], [9.601, 6.225, 19.432], [7.852, 3.437, 23.622], [0.817, 4.755, 19.561], [0.764, 6.165, 12.987], [0.543, 8.887, 13.389], [0.867, 10.029, 19.697], [9.603, 4.587, 23.2], [7.383, 3.58, 16.766], [6.012, 5.369, 19.609], [2.599, 0.591, 21.615], [9.723, 0.883, 19.474], [2.031, 9.925, 17.341], [6.904, 1.798, 15.826], [2.602, 4.586, 23.2], [2.631, 0.651, 19.293], [6.104, 3.119, 21.805], [0.626, 8.734, 18.2], [4.353, 5.878, 23.566], [0.85, 2.001, 22.098], [4.367, 8.686, 23.626], [7.819, 9.195, 17.255], [9.28, 7.859, 18.23], [6.105, 4.588, 23.194], [7.86, 8.687, 23.624], [6.111, 8.371, 21.803], [4.952, 8.101, 18.281], [6.692, 9.103, 18.941], [9.603, 5.847, 21.619], [2.682, 5.764, 19.49], [4.361, 1.67, 19.958], [9.613, 9.839, 23.196], [9.614, 8.369, 21.811], [9.118, 5.098, 17.848], [9.558, 10.262, 17.777], [7.846, 1.322, 20.028], [0.865, 8.684, 23.632], [4.188, 4.55, 19.499], [5.496, 9.619, 14.747], [1.005, 3.373, 18.062], [7.856, 2.003, 22.094], [6.113, 9.836, 23.195], [7.772, 6.649, 20.061], [6.03, 6.292, 17.822], [6.108, 0.594, 21.612], [7.851, 5.88, 23.572], [7.86, 7.254, 22.099], [4.357, 0.628, 23.568], [2.601, 3.115, 21.814], [9.609, 0.594, 21.608], [2.597, 5.843, 21.616], [0.905, 7.299, 19.767], [0.929, 7.293, 16.547], [6.759, 0.907, 17.626], [7.975, 7.728, 15.911], [0.854, 5.876, 23.577], [2.612, 9.837, 23.2], [7.336, 3.894, 19.353], [9.602, 3.121, 21.806], [2.716, 0.676, 15.773], [9.785, 7.755, 14.844], [3.6, 3.816, 13.205], [5.578, 5.577, 14.285], [3.036, 6.377, 15.321], [9.407, 10.461, 14.16], [10.361, 0.278, 10.298], [7.088, 5.686, 15.841], [3.533, 9.384, 14.49], [2.586, 3.444, 11.489], [2.488, 7.609, 13.763], [5.69, 8.656, 16.482], [5.822, 3.034, 14.692], [4.465, 7.068, 20.012], [10.548, 3.57, 13.527], [9.168, 5.535, 14.709], [7.54, 10.32, 15.38], [0.585, 7.874, 11.422]]}, "notes_on_the_results": {"known_limit": "Where our DFT code holds a lanthanide's 4f shell in the core, it uses pslibrary's PAW files with an added f projector. That projector was set by agreement with VASP, so a repeat in VASP isn't wholly independent. "}, "run_times": ["melt and quench of 2 cells with the learned potential PET-MAD, 64 runs (162 atoms): 2,277 to 5,205 s each on 4 vCPUs (AMD EPYC, Intel Xeon).", "r²SCAN relaxation in our DFT code, 122 runs (162 atoms): 187 to 1,549 s each on 16 vCPUs (AMD EPYC, Intel Xeon).", "HSE06 single point in our DFT code, 3 runs (162 atoms): 560 to 1,473 s each on 16 vCPUs (AMD EPYC, Intel Xeon)."]}